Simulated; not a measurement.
{"formula": "MnAuInTe3", "space_group": "Cmcm", "property": "electric field gradients and quadrupole couplings", "method": {"name": "r²SCAN+rVV10", "program": "dft", "known_error": "These runs use the DFT code's usual PAW data, as the ground state did."}, "notes": ["The gradients are for atoms at rest. Vzz is the tensor's principal value of largest size. A coupling is the size of eQVzz/h, for the isotope's tabulated quadrupole moment Q (Stone, IAEA, INDC(NDS)-0833, 2021). A site's number counts its element's sites in the structure's order.", "Spin–orbit coupling is left out, which can move the gradients at and beside Au, In and Te. In our tests it moved some heavy elements' by next to nothing, and Bi's in Bi₂Se₃ by over half.", "The gradients are those of the magnetic state, whose order, uneven filling of the orbitals or slight distortion can give a site a gradient or an asymmetry that the structure's symmetry forbids. Where it makes a site's atoms differ, the largest is given. An NQR line leaves out the hyperfine field of that order, which would split it.", "The remaining notes are on the crystal's structure and ground state.", "r²SCAN+rVV10 can give a metal moments that are too large, or that the real one lacks, and can choose the wrong order."], "caution": "Some of these results are doubtful; see the notes after them.", "values": {"sites": {"Mn": {"Vzz_1e21_V_per_m2": 3.61, "asymmetry": 0.2, "isotope": "55Mn", "quadrupole_coupling_size_MHz": 28.8, "highest_NQR_line_MHz": 8.58}, "Au": {"Vzz_1e21_V_per_m2": -25.9, "asymmetry": 0.16, "Vzz_axis": "along c (towards a neighbouring Te)", "isotope": "197Au", "quadrupole_coupling_size_MHz": 343, "highest_NQR_line_MHz": 172}, "In": {"Vzz_1e21_V_per_m2": 16.1, "asymmetry": 0.14, "isotope": "115In", "quadrupole_coupling_size_MHz": 300, "highest_NQR_line_MHz": 49.9}, "Te1": {"Vzz_1e21_V_per_m2": 13.1, "asymmetry": 0.22}, "Te2": {"Vzz_1e21_V_per_m2": 21.9, "asymmetry": 0.25}}}, "structure": {"cell": {"a": 4.081, "b": 13.506, "c": 11.48}, "sites": [["Mn", "4a", 0, 0, 0], ["Au", "4c", 0, 0.3445, 0.25], ["In", "4c", 0, 0.7012, 0.25], ["Te", "4c", 0, 0.0401, 0.25], ["Te", "8f", 0, 0.3639, 0.0211]], "relaxed_in": "r²SCAN+rVV10", "starting_structure": "a calculated one from the Open Quantum Materials Database"}, "ground_state": {"method": "r²SCAN+rVV10", "program": "dft", "energy_above_hull_meV_per_atom": 73, "magnetic_order": "ferromagnetic"}, "notes_on_the_results": {"notes": ["By Löwdin's projections in the DFT code, Au's d orbitals hold 9.64 electrons, and dxy + dx²−y² − (dxz + dyz)/2 − dz² is +0.14, with z along the axis of Vzz. These counts move charge from anions to cations, so they compare only between sites with like neighbours, and to about 0.03 electron. A positive imbalance makes Vzz more positive, but uneven p orbitals, which aren't counted, often outweigh it.", "The gradient at Au is less sure than the known error says. Those of linear gold(I) were 11 to 38% too small, and those of square-planar gold(III) up to 1.9 mm/s off, most of all where the measured one is near zero.", "At Mn, In, Te1 and Te2, a coarser mesh of k-points may change the gradient by up to a quarter, or by 0.04 × 10²¹ V/m² where it is small.", "The remaining notes are on the crystal's structure and ground state.", "The crystal's relaxation began in space group Pnma with 24 atoms in the primitive cell, and ended within 0.03 Å of the higher symmetry of space group Cmcm."]}, "run_times": {"this_property": ["r²SCAN+rVV10 single point with electric field gradients (24 atoms, 320 k-points, spin-polarised): 4.5 min on 16 vCPUs (Intel Xeon).", "r²SCAN+rVV10 single point with electric field gradients on a coarser k-mesh as a check (24 atoms, 162 k-points, spin-polarised): 2.7 min on 16 vCPUs (Intel Xeon).", "r²SCAN+rVV10 single point (24 atoms, 168 k-points, spin-polarised): 6.5 min on 16 vCPUs (Intel Xeon).", "Together these used 3.6 vCPU-hours."]}}